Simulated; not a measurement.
{"formula": "Rb2CuPu3O12", "space_group": "P-1", "property": "magnetic ground state among collinear orders", "method": {"name": "r²SCAN", "program": "dft", "known_error": "On compounds of Ce, Yb and the actinides in our tests, it told rightly whether a magnet has a net moment or is an antiferromagnet in 29 of 41, and gave moments to 30 of 43 that have no magnetic order."}, "notes": ["The moments are spins alone, and a site's is that within a sphere whose radius is about 0.4 of its atom's shortest bond.", "A label such as Pu1 counts that element's sites, in the structure's order.", "The values with spin–orbit coupling rest on a further run, with no atom moved and the spins started along c. All the others leave it out. A small change in an actinide's spin doesn't show that the coupling matters little.", "A partly filled 5f shell has several states in r²SCAN, and a calculation can end in one that is up to 0.1 eV per atom above the lowest, with another gap and another ranking of the magnetic orders. An order of the 5f electrons can distort a crystal far more here than it really does: in our tests it strained a cubic one by 3.5%.", "The moments on plutonium are the spins alone, without the orbital moment, which opposes the spin and is usually as large or larger. The real moments on plutonium, and their order, may be quite different, or they may vanish.", "r²SCAN puts the filled 5f levels of plutonium too high and the empty ones too low, so the real gap may be much wider than r²SCAN's, as it was by 1.5 to 2 eV in our tests of three dioxides."], "caution": "Some of these results are doubtful; see the notes after them.", "structure": {"cell": {"a": 7.139, "b": 7.211, "c": 7.615, "alpha": 64.85, "beta": 64.57, "gamma": 65.44}, "sites": [["Rb", "2i", 0.399, 0.3758, 0.3302], ["Cu", "1a", 0, 0, 0], ["Pu", "1b", 0, 0, 0.5], ["Pu", "1c", 0, 0.5, 0], ["Pu", "1d", 0.5, 0, 0], ["O", "2i", 0.0577, 0.7001, 0.0559], ["O", "2i", 0.0737, 0.6567, 0.7138], ["O", "2i", 0.0787, 0.0912, 0.6388], ["O", "2i", 0.3025, 0.9204, 0.3353], ["O", "2i", 0.3086, 0.9469, 0.9299], ["O", "2i", 0.339, 0.317, 0.9576]], "relaxed_in": "r²SCAN", "starting_structure": "a calculated one from the Alexandria database"}, "values": {"magnetic_order": "ferrimagnetic", "kind_of_order_is_decided_in_this_method": true, "net_moment_μB_per_formula_unit": 1.0, "magnetisation_T": 0.038, "site_moments_μB": {"Cu": -0.62, "Pu1": 1.01, "Pu3": 1.75, "Pu2": -1.11, "O3": -0.05, "O5": -0.13, "O4": -0.07, "O6": -0.04, "O2": 0.04}, "with_spin_orbit": {"sizes_of_spin_moments_μB": {"Cu": 0.62, "Pu": {"from": 0.96, "to": 1.58}}, "net_spin_moment_μB_per_formula_unit": 0.87}, "without_it_on_the_same_k_points": {"sizes_of_spin_moments_μB": {"Cu": 0.62, "Pu": {"from": 1.01, "to": 1.75}}, "net_spin_moment_μB_per_formula_unit": 1.0}, "list_of_orders": [{"order": "Cu opposed to Pu (spins opposed in all of the Cu–Pu pairs at 3.64 Å, none of the Pu–Pu pairs at 3.90 Å and none at 6.14 Å)", "energy_meV_per_magnetic_atom": 0}, {"order": "the ground state's order (spins opposed in 2/3 of the Cu–Pu pairs at 3.64 Å, 2/3 of the Pu–Pu pairs at 3.90 Å and 2/3 at 6.14 Å)", "energy_meV_per_magnetic_atom": 2.4}, {"order": "spins opposed in 5/6 of the Cu–Pu pairs at 3.64 Å, 1/3 of the Pu–Pu pairs at 3.90 Å and 1/3 at 6.14 Å", "energy_meV_per_magnetic_atom": 10.3}]}, "ground_state": {"method": "r²SCAN", "program": "dft", "energy_above_hull_meV_per_atom": 71}, "notes_on_the_results": {"notes": ["By their coarse meshes of k-points, the list's energies can be several meV off.", "The crystal's relaxation began in space group R-3m with 18 atoms in the primitive cell, and didn't keep that symmetry.", "Spins are opposed in all of the Cu–Pu3 pairs at 3.57 Å and in none of the Cu–Pu2 pairs at 3.61 Å. The pairs that O bridges at over 140° are Cu–O–Pu at 3.61 Å (142°), all parallel; and Pu–O–Pu at 3.98 Å (140°), all opposed.", "This is the lowest state found from nine collinear starts. The list's distances and energies, per Cu or Pu atom, are from rougher runs with fewer k-points, on the structure relaxed from parallel spins. With the two compared states relaxed and with the full k-points, this state lies 83 meV per Cu or Pu atom below the state that parallel spins led to. The order that is lowest in the list ends 83 meV per Cu or Pu atom above this one. Some spins of a parallel start turned over by themselves, so there is no relaxed parallel state to compare with. The list leaves out further states, from +18.0 up.", "This order ends lower than in the list, after a relaxation that strains the crystal by up to 4.9% and shifts atoms by up to 0.29 Å.", "This order would keep the crystal's symmetry, but gains by a distortion that changes it, to which another order led."]}}